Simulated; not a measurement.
{"formula": "HfSe", "space_group": "P-6m2", "property": "surface energy and work function", "of": {"face": "(0 0 0 1)", "termination": "half a plane of Se, with Hf at 1.81 Å beneath it as cut"}, "method": {"name": "r²SCAN on a slab", "program": "dft", "known_error": "In our r²SCAN tests, work functions were 0.2 eV too low on average and up to 0.7 (37 faces of 16 crystals), and five elements' mean surface energies within 21% of measurement; compounds' are untested."}, "notes": ["The surface stress is rough: in our test on one face of a metal, it went from 0.8 to 1.9 N/m with the mesh and the thickness.", "The cut leaves half of one plane on each side, and a face that ends in a whole plane can have very different values.", "The cut breaks 28.0 Hf–Se (2.72 Å) and 9.3 Hf–Hf (3.61 Å) bonds per nm², for the two new faces together.", "The slab is bare and stoichiometric. A learned potential (PET-OMat) chose its cut and starting positions, from which r²SCAN relaxed it. A reconstruction may have been missed, and no other thickness was tried.", "The values leave out spin–orbit coupling."], "structure": {"cell": {"a": 3.515, "c": 3.613}, "sites": [["Hf", "1a", 0, 0, 0], ["Se", "1d", "1/3", "2/3", 0.5]], "relaxed_in": "r²SCAN", "starting_structure": "a calculated one from the Alexandria database", "slab": {"atoms": 16, "thickness_A": 14.5, "surface_cell": {"a": 3.52, "b": 6.09, "gamma": 90.0}}}, "values": {"surface_energy_J_per_m2": 1.47, "work_function_eV": 4.89, "tensile_surface_stress_averaged_over_directions_N_per_m": 2.6, "outer_atoms_move_out_from_slab_middle_A": {"Se": -0.04}}, "ground_state": {"method": "r²SCAN", "program": "dft", "energy_above_hull_meV_per_atom": 0, "magnetic_order": "none"}, "notes_on_the_results": {"notes": ["The remaining notes are on the crystal's structure and ground state.", "Spin–orbit coupling takes the ground state's density of states at the Fermi level from 0.06 to 0.09 per eV per atom."]}, "run_times": {"this_property": ["The learned potential PET-OMat, first guess at the structure, which DFT may not use (2 atoms): 9 s on 4 vCPUs (Intel Xeon).", "The learned potential PET-OMat, screening and relaxations of candidate slabs, 3 runs (at most 112 atoms): from 11 s (1 face) to 49 s (12 faces) on 16 vCPUs, summing to 83 s.", "r²SCAN relaxation in a fixed cell (14 atoms, 121 k-points, cell with vacuum, 7 steps): 57 s on 16 vCPUs (AMD EPYC).", "r²SCAN relaxation in a fixed cell (10 atoms, 110 k-points, cell with vacuum, 6 steps): 77 s on 4 vCPUs (Intel Xeon).", "r²SCAN single point, 4 runs: from 67 s (2 atoms, 5,280 k-points) to 3.2 min (14 atoms, 256 k-points, cell with vacuum) on 4 vCPUs (Intel Xeon), summing to 7.2 min.", "r²SCAN relaxation in a fixed cell (16 atoms, 66 k-points, cell with vacuum, 5 steps): 29 s on 16 vCPUs (AMD EPYC).", "r²SCAN single point (16 atoms, 144 k-points, cell with vacuum): 35 s on 16 vCPUs (AMD EPYC).", "r²SCAN single point (4 atoms, 2,592 k-points): 27 s on 4 vCPUs (AMD EPYC 9R45).", "Together these used 91 vCPU-minutes.", "These runs were for 3 cuts of its faces together."]}}